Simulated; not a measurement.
{"formula": "KZnAuSe2", "space_group": "Cmme", "property": "electric field gradients and quadrupole couplings", "method": {"name": "r²SCAN+rVV10", "program": "dft", "known_error": "These runs use's own PAW data, which differ from the ground state's."}, "notes": ["The gradients are for atoms at rest. Vzz is the tensor's principal value of largest size. A coupling is the size of eQVzz/h, for the isotope's tabulated quadrupole moment Q (Stone, IAEA, INDC(NDS)-0833, 2021).", "Spin–orbit coupling is left out, which can move the gradients at and beside Au. In our tests it moved some heavy elements' by next to nothing, and Bi's in Bi₂Se₃ by over half.", "The remaining notes are on the crystal's structure and ground state.", "The gap in r²SCAN+rVV10 is typically 20 to 30% too narrow, by our tests."], "values": {"sites": {"K": {"Vzz_1e21_V_per_m2": 0.75, "asymmetry": 0.48, "isotope": "39K", "quadrupole_coupling_size_MHz": 1.09, "highest_NQR_line_MHz": 0.567}, "Zn": {"Vzz_1e21_V_per_m2": 1.79, "asymmetry": 0.51, "isotope": "67Zn", "quadrupole_coupling_size_MHz": 5.29, "highest_NQR_line_MHz": 1.51}, "Au": {"Vzz_1e21_V_per_m2": -43.3, "asymmetry": 0.74, "Vzz_axis": "towards a neighbouring Se", "isotope": "197Au", "quadrupole_coupling_size_MHz": 573, "highest_NQR_line_MHz": 311}, "Se": {"Vzz_1e21_V_per_m2": 11.0, "asymmetry": 0.6}}}, "structure": {"cell": {"a": 6.025, "b": 13.279, "c": 6.503}, "sites": [["K", "4g", 0, 0.25, 0.2579], ["Zn", "4a", 0.25, 0, 0], ["Au", "4d", 0, 0, 0.5], ["Se", "8m", 0, 0.1115, 0.7978]], "relaxed_in": "r²SCAN+rVV10", "starting_structure": "a calculated one, made by putting other elements into a structure from the Materials Project or the Crystallography Open Database and relaxing it with the learned potential PET-OMat"}, "ground_state": {"method": "r²SCAN+rVV10", "program": "dft", "energy_above_hull_meV_per_atom": 30, "magnetic_order": "none"}, "notes_on_the_results": {"notes": ["By Löwdin's projections in the DFT code, Au's d orbitals hold 9.74 electrons, and dxy + dx²−y² − (dxz + dyz)/2 − dz² is +0.19, with z along the axis of Vzz. These counts move charge from anions to cations, so they compare only between sites with like neighbours, and to about 0.03 electron. A positive imbalance makes Vzz more positive, but uneven p orbitals, which aren't counted, often outweigh it.", "The gradient at Au is less sure than the known error says. Those of linear gold(I) were 11 to 38% too small, and those of square-planar gold(III) up to 1.9 mm/s off, most of all where the measured one is near zero."]}, "run_times": {"this_property": ["r²SCAN+rVV10 single point with electric field gradients (10 atoms, 144 k-points): 44 s on 4 vCPUs (Intel Xeon).", "r²SCAN+rVV10 single point (10 atoms, 144 k-points): 43 s on 4 vCPUs (Intel Xeon).", "Together these used 5.8 vCPU-minutes."]}}